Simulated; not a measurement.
{"formula": "K2Np2O7", "space_group": "Imma", "property": "magnetic ordering temperature, exchange couplings and magnons", "method": {"name": "r²SCAN+U (U = 1 eV on Np) fit to collinear orders' energies, with a classical Monte Carlo", "program": "The DFT code and UppASD 6.0.2", "known_error": "Our tests had too few crystals with such spins to give its error."}, "notes": ["These values belong to the calculated collinear order, which may well not be the real one, and another order would have others.", "The couplings are from the energies of collinear orders, with the relaxed crystal held. 23 runs were made, in cells of up to 44 atoms. The k-meshes have 15 to 27 points.", "The Curie–Weiss temperature is much rougher than an ordering temperature, and can have the wrong sign where couplings compete.", "With the same couplings, quantum spins S would have mean-field and Curie–Weiss temperatures (S + 1)/S times as large as these classical ones.", "With a U the couplings and magnons may still be too strong. Classical spins order too low, which can hide that in the temperature.", "An element's sites are numbered as they come in the structure.", "The remaining notes are on the crystal's structure and ground state.", "The ground state's moments on neptunium are the spins alone, without the orbital moments that spin–orbit coupling brings. The real moments on neptunium, and their order, may be quite different, or they may vanish.", "With spin–orbit coupling a gap in r²SCAN+U is usually too narrow, so it needn't be nearer the real one than the gap without.", "r²SCAN+U can choose the wrong magnetic order, or give one to a crystal that really has none."], "values": {"curie_temperature_K": null}, "structure": {"cell": {"a": 8.068, "b": 11.083, "c": 8.152}, "sites": [["K", "4a", 0, 0, 0], ["K", "4c", 0.25, 0.25, 0.25], ["Np", "4b", 0, 0, 0.5], ["Np", "4d", 0.25, 0.25, 0.75], ["O", "4e", 0, 0.25, 0.8302], ["O", "8h", 0, 0.0802, 0.3028], ["O", "16j", 0.2018, 0.1216, 0.5782]], "relaxed_in": "r²SCAN+U (U = 1 eV on Np)", "starting_structure": "a calculated one from the Alexandria database"}, "ground_state": {"method": "r²SCAN+U", "program": "dft", "energy_above_hull_meV_per_atom": 0, "magnetic_order": "ferrimagnetic"}, "notes_on_the_results": {"notes": ["Because of the f moments of Np, none of the figures below is given as a value.", "They are fitted to E = −Σ J e·e over pairs of unit vectors, so a positive J favours parallel spins. There are 13 couplings, out to 8.1 Å, which take in those of longer bonds. Of the couplings, 4 are too small to tell from none, and taken as none. The fit misses the energies by 0.00 meV per spin, where those energies span 9.3 meV per spin. The spins are Np1 1.0 and Np2 1.0 μB, by the orders' net moments. Spin–orbit coupling is left out, and the functional describes the f moments of Np badly, so what follows may be far from the truth.", "The chief couplings in meV, each with the first atom's number of such neighbours and how their spins lie: Np1–Np2 −2.31 (4 at 3.99 Å, opposed), −0.01 (4 at 6.96 Å, opposed), 0.00 (4 at 7.01 Å, opposed); Np2–Np2 −3.00 (2 at 4.03 Å, parallel), +0.02 (4 at 6.88 Å, parallel), +0.05 (4 at 7.97 Å, parallel), +0.05 (2 at 8.07 Å, parallel); Np1–Np1 −0.04 (2 at 5.54 Å, parallel), +0.05 (4 at 7.97 Å, parallel).", "All of one atom's couplings add up to: Np1 +9.40, Np2 +3.66 meV. In such a sum each counts as positive where it favours this order. In the model, parallel spins lie 9.3 meV per spin above this order, with the structure held.", "Cooled in UppASD, the model ends in a spiral or canted state, 0.14 meV per spin below this order. That gain is 4.0% of the cooled state's energy. In that state the Np1–Np2 pairs at 3.99 Å that are opposed in this order have a mean cosine of −0.78, and the Np2–Np2 pairs at 4.03 Å that are parallel in this order have a mean cosine of +0.23.", "In a classical Monte Carlo (UppASD) the cooled state orders at 12 K, against 27 K in mean field. That state isn't the collinear order that was calculated. The Curie–Weiss temperature is −46 K for these classical spins."]}, "run_times": {"this_property": ["r²SCAN+U single point, 4 runs (22 atoms, 3×3×3 k-mesh, spin-polarised): 35 s to 2.0 min each on 4 vCPUs, summing to 3.9 min.", "r²SCAN+U single point, 19 runs (spin-polarised): from 43 s (22 atoms, 3×3×3 k-mesh) to 2.6 min (44 atoms, 18 k-points) on 16 vCPUs, summing to 28 min.", "UppASD, classical Heisenberg Monte Carlo temperature scan with the model's ground state (4 spins and 42 couplings per cell, supercells of some thousands of spins): 29 s on 16 vCPUs (AMD EPYC).", "Together these used 7.8 vCPU-hours."]}}